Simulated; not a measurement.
{"formula": "La3PdAg", "space_group": "C2/m", "property": "relaxed structure and formation energy", "method": {"name": "r²SCAN", "program": "dft", "known_error": "On alloys and other crystals with few anions or none in our tests, it missed measured formation enthalpies by 0.05 eV per atom and volumes by 1.5% on average. Its competing phases and elements may have used any of our builds. Put on one zero, their energies agreed within 0.13 meV per atom in nine of ten, but about one magnetic run in fifty ended in another state."}, "notes": ["A learned potential took the relaxation's first steps, and DFT finished it. No distortion of lower symmetry was looked for, except any that an order of spins or orbitals brings, so the crystal may be unstable against one.", "The hull is built from a list of measured and predicted phases of these elements, in the same method. Most of those were relaxed by a learned potential and then loosely by DFT, which in a few left the potential's cell as it was.", "In our tests the cohesive energies of 22 transition metals missed by 0.4 eV per atom on average, and a compound carries its elements' errors in proportion.", "The states at the Fermi level are averaged over about 0.1 eV.", "A label such as La1 counts that element's sites, in the structure's order.", "The formation energy is relative to double hcp La, fcc Pd (ferromagnetic in r²SCAN, unlike the real metal; the moments lower that metal by about 10 meV per Pd atom) and fcc Ag.", "Our list of phases has no other structure of this formula, so none was compared."], "caution": "Some of these results are doubtful; see the notes after them.", "structure": {"cell": {"a": 11.184, "b": 7.004, "c": 8.332, "beta": 112.05}, "sites": [["La", "4i", 0.0077, 0, 0.235], ["La", "4i", 0.3027, 0, 0.6653], ["La", "4i", 0.3072, 0, 0.1398], ["Pd", "4g", 0, 0.2996, 0], ["Ag", "4h", 0, 0.2997, 0.5]], "relaxed_in": "r²SCAN", "before_relaxation": {"source": "a calculated one from the Alexandria database", "space_group": "C2/m", "cell": {"a": 10.873, "b": 7.055, "c": 8.556, "beta": 113.79}, "sites": [["La", "4i", 0.0155, 0, 0.2381], ["La", "4i", 0.3027, 0, 0.672], ["La", "4i", 0.3088, 0, 0.1359], ["Pd", "4g", 0, 0.2966, 0], ["Ag", "4h", 0, 0.2971, 0.5]]}}, "values": {"formation_energy_eV_per_atom": -0.404, "energy_above_hull_meV_per_atom": 55, "cohesive_energy_eV_per_atom": 4.16, "band_gap_eV": 0.0, "states_at_fermi_level_per_eV_per_atom": 0.96, "unenhanced_sommerfeld_coefficient_mJ_per_K2_per_mol_of_atoms": 2.25, "density_g_per_cm3": 6.93, "volume_Å3_per_atom": 30.25, "magnetic_order": "antiferromagnetic", "kind_of_order_is_decided_in_this_method": true, "net_moment_μB_per_formula_unit": 0.0, "dimensions_of_bonding": 3, "is_polar": false, "nearest_neighbours_Å": {"Ag–Ag": 2.81, "Pd–Pd": 2.81, "La–Pd": 2.85}, "neighbours": {"La1": "2 Pd at 2.85 Å, 2 Ag at 3.07 Å and 9 La at 3.72 to 4.07 Å", "La2": "2 Pd at 3.16 Å, 4 Ag (2 at 3.32 and 2 at 3.78 Å) and 6 La at 3.85 to 4.04 Å", "La3": "4 Pd (2 at 3.14 and 2 at 3.82 Å), 2 Ag at 3.28 Å and 8 La at 3.72 to 4.13 Å", "Pd": "1 Pd at 2.81 Å and 8 La (6 at 2.85 to 3.16 and 2 at 3.82 Å)", "Ag": "1 Ag at 2.81 Å and 8 La (6 at 3.07 to 3.32 and 2 at 3.78 Å)"}, "lowest_mixture_of_other_formulas": [{"formula": "La7Pd3", "space_group": "P6_3mc", "share_of_atoms": 0.5, "formation_energy_eV_per_atom": -0.534, "structure_is_from": "the Materials Project"}, {"formula": "LaAg", "space_group": "Pnma", "share_of_atoms": 0.4, "formation_energy_eV_per_atom": -0.268, "structure_is_by_analogy": true}, {"formula": "LaPd", "space_group": "Cmcm", "share_of_atoms": 0.1, "formation_energy_eV_per_atom": -0.844, "structure_is_from": "the Materials Project"}], "energy_above_that_mixture_meV_per_atom": 55}, "notes_on_the_results": {"notes": ["Only some starts reach its moments, and DFT often gives such a metal moments that the real one lacks, so this one's may not be real.", "In its magnetic order, a distortion strains the crystal by up to 0.6% and shifts atoms by up to 0.03 Å, which is averaged out in the structure that is given."]}, "run_times": {"relaxation_and_ground_state": ["The learned potential PET-MAD, first guess at the structure, which DFT may not use (10 atoms): 16 s on 4 vCPUs (AMD EPYC).", "r²SCAN single point, 6 runs (10 atoms): from 21 s (144 k-points, light settings) to 1.7 min (45 k-points, spin-polarised) on 4 vCPUs (Intel Xeon), summing to 4.7 min.", "r²SCAN single point, 24 runs: from 14 s (10 atoms, 147 k-points, spin-polarised, light settings) to 1.9 min (20 atoms, 160 k-points, spin-polarised) on 16 vCPUs, summing to 23 min.", "r²SCAN relaxation, 3 runs (6 steps): from 11 s (10 atoms, 144 k-points) to 4.0 min (20 atoms, 80 k-points, spin-polarised) on 16 vCPUs, summing to 6.4 min.", "r²SCAN single point with band energies (20 atoms, 160 k-points, bands at 196 k-points, spin-polarised): 5.2 min on 16 vCPUs (Intel Xeon).", "Together these used 9.7 vCPU-hours."]}}